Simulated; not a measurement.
{"formula": "YScO3", "space_group": "Pnma", "property": "point defect", "of": {"defect": "Mn on Sc's site"}, "method": {"name": "r²SCAN supercell at one k-point, searched from several starting structures in PBEsol, corrected for its size, and set against HSE06's band edges", "program": "VASP 6.6.1, with our DFT code for the band edges and the permittivity, and pydefect 0.10.1 for the correction", "known_error": "Twenty-nine levels of Ti to Cu, nearly all in tetrahedral semiconductors, were 0.2 eV from measured ones on average, but both in gaps of over 3.5 eV were 0.8 too high; formation energies were 0.5 eV off for Schottky and Frenkel pairs, nearly all in halides, and a like calculation of neutral oxygen vacancies was 0.8 eV off."}, "notes": ["Charges from +4 to −2 were calculated, in a supercell of 80 atoms whose images lie 10.8 Å apart. There, at one mean-value k-point, away from Γ, VASP relaxed 40 defect structures with PBEsol, and then, with r²SCAN, the best at each charge that the defect held. A relaxation stops, often at its first step in the second functional, once it is predicted to gain under 4 meV more in the first or 8 meV in the second, and that gain is counted. One that runs out of steps may have up to 50 meV left. The size correction (after Kumagai and Oba) uses a static permittivity of 21 to 34 by axis.", "The remaining notes are on the crystal's structure and ground state.", "The gap in r²SCAN is typically 20 to 30% too narrow, by our tests."], "caution": "Some of these results are doubtful; see the notes after them.", "values": {"host_band_gap_eV": 6.33, "stable_charges": [1, 0, -1], "further_charges_may_be_stable": true, "transition_levels": [{"charges": "+1/0", "above_valence_band_eV": 2.83, "below_conduction_band_eV": 3.5}, {"charges": "0/-1", "above_valence_band_eV": 3.41, "below_conduction_band_eV": 2.92}], "formation_energy_with_fermi_level_at_valence_band_top_eV": {"+1": -2.47, "0": 0.37, "-1": 3.78, "-2": 10.34}, "formation_energy_with_fermi_level_in_mid_gap_eV": 0.37, "growth_for_these_energies": {"favours_the_defect": "most", "chemical_potentials_from_elements_at_0_K_eV": {"Mn": -0.47, "Sc": -4.63}, "in_equilibrium_with": ["the phases into which the crystal would decompose, in its place", "solid YMnO₃ from the Materials Project"]}, "unpaired_electrons": {"+1": 3, "0": 4, "-1": 5}, "capture_of_a_carrier": {"charge_before": -1, "captures": "hole", "zero_phonon_line_eV": 3.41, "relaxation_energy_eV": null, "mean_phonon_energy_meV": null, "huang_rhys_factor": null, "classical_barrier_to_nonradiative_capture_eV": null, "emission_peak_if_radiative_eV": null, "emission_width_at_300_K_eV": null}}, "structure": {"cell": {"a": 5.712, "b": 7.911, "c": 5.421}, "sites": [["Y", "4c", 0.0631, 0.25, 0.4803], ["Sc", "4a", 0, 0, 0], ["O", "4c", 0.4433, 0.25, 0.6292], ["O", "8d", 0.1939, 0.5677, 0.691]], "relaxed_in": "r²SCAN", "starting_structure": "a calculated one from the Materials Project"}, "ground_state": {"method": "r²SCAN", "program": "our DFT code", "energy_above_hull_meV_per_atom": 15, "magnetic_order": "none"}, "notes_on_the_results": {"notes": ["Aligned by the mean electrostatic potential, HSE06's valence-band top lies 0.71 eV below r²SCAN's, and its conduction-band bottom 0.54 eV above r²SCAN's, whose gap is 5.08 eV with the supercell's settings. Unless it is said below, a deep level stays put while those edges move, so its depth changes by that edge's shift.", "At a charge of +4, it has 6 O at 1.82 to 1.87 Å, where Sc had 6 O at 2.08 to 2.12 Å. At a charge of +1, with three unpaired electrons and 97% of the atoms' spin on one Mn, it has 6 O at 1.93 to 1.95 Å, where Sc had 6 O at 2.08 to 2.12 Å. At a charge of 0, with four unpaired electrons and 95% of the atoms' spin on one Mn, it has 6 O at 1.94 to 2.15 Å, where Sc had 6 O at 2.08 to 2.12 Å. At a charge of −1, with five unpaired electrons and 93% of the atoms' spin on one Mn, it has 6 O at 2.12 to 2.19 Å, where Sc had 6 O at 2.08 to 2.12 Å.", "These energies put the crystal 15 meV per atom above its competing phases of other formulas, which is within the functional's error, so it is taken as level with them, which narrows the chemical potentials' range or fixes them.", "At a charge of −1 the defect can capture a hole from the valence-band top, which frees 3.41 eV. The energy that the atoms then give to phonons is too sensitive to the small forces that were left on the initial structure, so it isn't given, and nor is what follows from it. Any error in HSE06's gap passes into these energies. Transitions within Mn's own d or f shells weren't calculated. The hole is taken from its band's edge, though by this method it first traps itself in this crystal, by 0.47 eV, which would lower the zero-phonon line by as much.", "At a charge of 0 at least one starting structure didn't settle, or rearranged the whole cell, and is left out. Where Mn has a partly filled d or f shell, its levels are less sure, since r²SCAN misplaces such a shell. Not every starting structure settled in the search for a distortion that traps an electron at a charge of +4, so a lower state at a charge of +3 may have been missed.", "These further numbers aren't settled. At a charge of +3 the search for a trapped electron found one that is bound by 5.84 eV, but its level reached the gap's other edge, where this method can't follow it. The distortion that traps the electron costs 0.26 eV, so that its light would peak at 0.23 eV.", "The charge +3 misses being stable by 0.76 eV. But its hole is taken to move with the valence-band top from r²SCAN to HSE06, which adds 1.41 eV, while those at +4 aren't, in much the same structure. So it may be stable, and its energy and levels aren't settled. Whether a charge more positive than +1 is stable isn't known, since that turns on an energy that this method can't give.", "These numbers aren't settled, and are only for information. With the Fermi level at the valence-band top, the formation energy came out at −2.51 eV at a charge of +4, −1.74 eV at +3 and −2.15 eV at +2. Counted from the valence-band top, the runs put the level (+4/+1) at 0.01 eV.", "O₂ is taken as no richer than at 1000 K and 1 bar, and all else is at 0 K. Elemental Mn is taken as antiferromagnetic, body-centred cubic δ-Mn. That came out below α-Mn, the real form at room temperature, in the collinear magnetic orders that we calculated. With the Fermi level less than 2.47 eV above the valence-band top, or less than 2.55 eV below the conduction-band bottom, its energy is below zero, so it would form until it had pushed the Fermi level back.", "At a charge of −2, where it isn't stable, the last carriers may be the band's own, which only so small a cell holds near the defect. Only the nearest neighbours are listed, so longer bonds may be left out. HSE06 often makes so wide a gap too narrow, by a few tenths of an eV or, in the widest, by over 2 eV, so levels may lie further from one edge or both than is given, and one just inside the true gap may be missed. The edges' error also passes into the formation energies of charged states, and of those with a shallow or localised carrier."]}, "run_times": {"this_property": ["Our DFT code, r²SCAN single point (20 atoms, 36 k-points): 6 s on 4 vCPUs (AMD EPYC).", "Our DFT code, HSE06 single point with band energies (20 atoms, 24 k-points, bands at 1 k-point): 37 s on 16 vCPUs (AMD EPYC).", "Our DFT code, r²SCAN single point with band energies (20 atoms, 90 k-points, bands at 4 k-points): 14 s on 4 vCPUs (AMD EPYC).", "Our DFT code, r²SCAN DFPT Γ-point phonons, permittivity and Born charges with their ground state (20 atoms, 36 k-points, further k-points of its own for the field's response): 38 s on 16 vCPUs (AMD EPYC).", "pydefect, finite-size charge corrections, 45 runs: 2 to 5 s each on 4 vCPUs, summing to 1.9 min.", "Its runs, timed or not, include those on the perfect crystal, and any on an element, but not those behind its hull of competing phases."]}}